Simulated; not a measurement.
{"formula": "Bi2O2Se", "space_group": "I4/mmm", "property": "orbital make-up of the electronic states", "method": {"name": "r²SCAN, with Löwdin's projections of the states", "program": "our DFT code", "known_error": "In our tests on 61 crystals, our DFT code and VASP agreed within 0.05 eV on a centre and 1 point on a share nine times in ten, but another choice of orbitals often changes a share by 10 to 60% of itself, and typically moves a centre by 0.1 eV, or by 0.3 for an early metal's d and 0.7 for a metal's p."}, "notes": ["Our DFT code projects the states on free atoms' orbitals, made orthogonal by Löwdin's method, and our own script averages over energy, so counts and shares are approximate.", "A shell's centre is the mean energy of the middle 80% of its filled states, over all its element's atoms, and its marks are the means around their 10% and 90% points. Its count includes its share of the bonds, so a formally empty shell has one too.", "What a shell has below the lowest energy that is counted, as in the 2s bands of N, O and F, is left out, so its count can be short.", "Energies are from the valence-band top, and states are counted down to −12 eV, or −17 for Bi 6s. A shell may have gaps between its marks, so its centre is a mean and needn't be a level. Weight in a distant band can pull a mark far out, and the centre too.", "The shares of the highest filled and the lowest empty state are means over any states that are degenerate with them. Those within 0.3 eV can differ, since a flatter band nearby can outweigh that state.", "The rest of the states lies in shells that aren't named, such as most elements' outer s, or in no orbital, as between the atoms.", "These states are calculated without spin–orbit coupling, which would split Bi 6p and Se 4p.", "The remaining notes are on the crystal's structure and ground state.", "Without spin–orbit coupling, the gap in r²SCAN of a compound of Pb, Bi or Po can be far wider than the real one, as it is in PbTe and Bi₂Te₃.", "With spin–orbit coupling a gap in r²SCAN is usually too narrow, so it needn't be nearer the real one than the gap without."], "values": {"filled_shells": {"Bi 6s": {"electrons_per_atom": 1.8, "centre_eV": -9.47, "lower_mark_eV": -11.4, "upper_mark_eV": -2.1}, "Bi 6p": {"electrons_per_atom": 1.5, "centre_eV": -4.22, "lower_mark_eV": -6.3, "upper_mark_eV": -1.7}, "O 2p": {"electrons_per_atom": 4.9, "centre_eV": -3.88, "lower_mark_eV": -7.1, "upper_mark_eV": -1.8}, "Se 4p": {"electrons_per_atom": 4.8, "centre_eV": -1.25, "lower_mark_eV": -3.9, "upper_mark_eV": -0.3}}, "shares_within_0.3_eV_of_the_valence_band_top_percent": {"Se 4p": 78, "O 2p": 11, "Bi 6s": 7, "Bi 6p": 2, "the rest": 2}, "shares_within_0.3_eV_of_the_conduction_band_bottom_percent": {"Bi 6p": 71, "Se 4p": 3, "O 2p": 3, "Bi 6s": 2, "the rest": 21}, "shares_of_the_highest_filled_state_percent": {"Se 4p": 98, "the rest": 1}, "shares_of_the_lowest_empty_state_percent": {"Bi 6p": 76, "Bi 6s": 1, "the rest": 23}}, "structure": {"cell": {"a": 3.893, "c": 12.287}, "sites": [["Bi", "4e", 0, 0, 0.3524], ["O", "4d", 0, 0.5, 0.25], ["Se", "2a", 0, 0, 0]], "relaxed_in": "r²SCAN", "starting_structure": "a calculated one from the Materials Project"}, "ground_state": {"method": "r²SCAN", "program": "our DFT code", "energy_above_hull_meV_per_atom": 0, "magnetic_order": "none"}, "run_times": {"this_property": ["Our DFT code, r²SCAN single point with density of states (5 atoms, 8×8×8 k-mesh, 15×15×15 k-mesh for the density of states): 26 s on 4 vCPUs (AMD EPYC)."]}}